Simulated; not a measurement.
{"formula": "NbRh3", "space_group": "Pm-3m", "property": "core-level shift in X-ray photoemission", "of": {"line": "Rh 3d", "reference": "rhodium, in space group 225"}, "method": {"name": "r²SCAN without spin–orbit coupling, with a core electron lifted to the Fermi level on one atom in a supercell of 32 atoms, and the valence electrons relaxed (ΔSCF). Our own script subtracts the reference crystal's result", "program": "VASP 6.6.1", "known_error": "In our tests on 43 lines of metals it missed the measured shifts by 0.3 eV on average, and Pd's and Pt's in intermetallics were about 0.6 too high."}, "notes": ["A positive shift is a higher binding energy than the reference's. The initial-state part is from the level's depth in the ground state, and the screening part is positive where the hole is screened less well than in the reference. Satellites, vibrations and surfaces are left out.", "The level's depth is from the crystal's own cell, and the screening part from two runs of the supercell with the same settings, with the hole and without. There the hole's atom is a species of its own, and the others may have softer PAW files.", "The reference was calculated at its measured structure.", "The remaining notes are on the crystal's structure and ground state.", "A real form can lie above another if it is made at high pressure or temperature. DFT can also misrank two forms, as r²SCAN puts rutile above anatase, and hcp Co above bcc."], "caution": "The crystal's structure or ground state is in some doubt; see the notes after the results.", "values": {"binding_energy_from_the_fermi_level_eV": 307.17, "binding_energy_shift_eV": -0.03, "initial_state_part_eV": -0.19, "screening_part_eV": 0.16, "counted_from": "the Fermi level", "reference_counted_from": "the Fermi level"}, "structure": {"cell": {"a": 3.866}, "sites": [["Nb", "1a", 0, 0, 0], ["Rh", "3c", 0, 0.5, 0.5]], "relaxed_in": "r²SCAN", "starting_structure": "a measured one from the Crystallography Open Database"}, "ground_state": {"method": "r²SCAN", "program": "our DFT code", "energy_above_hull_meV_per_atom": 7, "magnetic_order": "none"}, "notes_on_the_results": {"notes": ["The remaining notes are on the crystal's structure and ground state.", "The crystal lies 7 meV per atom above another structure of this formula, one from the Materials Project in space group P6_3/mmc."]}, "run_times": {"this_property": ["VASP, r²SCAN ground state with its core levels, 2 runs: 19 s (1 atom, 25×25×25 k-mesh) and 27 s (4 atoms, 3,456 k-points) on 16 vCPUs (AMD EPYC).", "VASP, r²SCAN ΔSCF core-level binding energy from a ground state and a core-hole run, 2 runs: 3.9 min (32 atoms, 54 k-points) and 7.0 min (27 atoms, 4×4×4 k-mesh) on 16 vCPUs (AMD EPYC).", "Together these used 3.1 vCPU-hours.", "Its runs, timed or not, include those on its reference."]}}